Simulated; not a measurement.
{"formula": "NaLi5F6", "space_group": "C2/m", "property": "spin–orbit splittings at the band edges", "method": {"name": "r²SCAN with spin–orbit coupling", "program": "dft", "known_error": "In our tests on 11 semiconductors with no atom heavier than tellurium, r²SCAN's split-off energies were typically 5% under the measured ones (in Carrier and Wei, arXiv:cond-mat/0403409), while its gaps are usually too narrow, and its spin splittings have had only one test against measurement (Sakano et al., arXiv:1205.3005)."}, "notes": ["The bands, and so the gap, were made self-consistent with spin–orbit coupling, with no atom moved.", "The crystal has an inversion, which with time reversal keeps every level twofold, so no band's spins are split.", "The remaining notes are on the crystal's structure and ground state.", "The gap of a halide in r²SCAN is typically 25 to 35% too narrow, by our tests."], "caution": "Some of these results are doubtful; see the notes after them.", "structure": {"cell": {"a": 5.04, "b": 8.752, "c": 5.022, "beta": 109.39}, "sites": [["Na", "2a", 0, 0, 0], ["Li", "2d", 0, 0.5, 0.5], ["Li", "4g", 0, 0.3322, 0], ["Li", "4h", 0, 0.1708, 0.5], ["F", "4i", 0.2636, 0, 0.7333], ["F", "8j", 0.2368, 0.3231, 0.7451]], "relaxed_in": "r²SCAN", "starting_structure": "a calculated one from the Alexandria database"}, "values": {"r²SCAN_gap_without_the_coupling_eV": 9.4, "r²SCAN_gap_with_the_coupling_eV": 9.38, "valence_top_at": "Γ", "conduction_bottom_at": "Γ", "valence_spin_splitting_meV": 0, "valence_spin_splitting_coefficient_α_eV_Å": 0, "conduction_spin_splitting_meV": 0, "conduction_spin_splitting_coefficient_α_eV_Å": 0}, "ground_state": {"method": "r²SCAN", "program": "dft", "energy_above_hull_meV_per_atom": 31, "magnetic_order": "none"}, "notes_on_the_results": {"notes": ["Without the coupling, the valence edge at Γ has three levels within 22 meV. With it, the second pair of levels there lies 12 meV lower than the first, and the third 71 meV lower. The closest fit to one threefold level has a split-off energy of 63 meV. That doesn't count as a value, since without the coupling another level lies only 228 meV beyond them, and may be among those pairs.", "Without the coupling, the conduction edge isn't a threefold level that lies clear of the other bands, so it gets no split-off energy."]}, "run_times": {"this_property": ["r²SCAN+SOC single point with band energies (12 atoms, 100 k-points, with a search for the band edges over many further k-points): 9 s on 16 vCPUs (Intel Xeon)."]}}